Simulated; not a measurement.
{"formula": "Hf6AlBi2", "space_group": "P-62m", "property": "plasma frequency and Fermi velocity", "method": {"name": "r²SCAN", "program": "The DFT code and BoltzTraP2 26.3.1", "known_error": "In our tests on 28 metals, its plasma frequencies missed the measured ones by 13% in the median and were mostly too high, most of all in the magnets Fe and FeSn, at 1.7 and 2.6 times the measured."}, "notes": ["BoltzTraP2 interpolated the bands from 228 irreducible k-points. The sums over the Fermi surface are at 300 K, without spin–orbit coupling. The plasma frequency is Drude's, unscreened. All electrons are taken to have one mean free path λ, which isn't calculated. Correlations that make electrons heavier are left out."], "values": {"plasma_frequency_eV": 1.56, "rms_fermi_velocity_1e5_m_per_s": 3.5, "resistivity_times_mean_free_path_1e-16_ohm_m2": 72.6, "lowest_plasma_frequency_eV": 0.93, "highest_plasma_frequency_eV": 2.36, "resistivity_times_mean_free_path_along_best_axis_1e-16_ohm_m2": 31.2, "resistivity_times_mean_free_path_along_worst_axis_1e-16_ohm_m2": 215}, "structure": {"cell": {"a": 7.577, "c": 4.024}, "sites": [["Hf", "3f", 0.3886, 0, 0], ["Hf", "3g", 0.765, 0, 0.5], ["Al", "1a", 0, 0, 0], ["Bi", "2d", "1/3", "2/3", 0.5]], "relaxed_in": "r²SCAN", "starting_structure": "a calculated one from the Open Quantum Materials Database"}, "ground_state": {"method": "r²SCAN", "program": "dft", "energy_above_hull_meV_per_atom": 0, "magnetic_order": "none"}, "notes_on_the_results": {"notes": ["The plasma frequency is 0.93 eV in the ab plane and 2.36 along c, with a root mean square of 1.56. On their own k-mesh, these sums have 0.17 states per eV and atom at the Fermi level.", "The resistivity times λ is 215 × 10⁻¹⁶ Ω m² in the ab plane and 31.2 along c, with a harmonic mean of 72.6."]}, "run_times": {"this_property": ["r²SCAN single point with band energies (9 atoms, 270 k-points, bands at 49 k-points): 33 s on 4 vCPUs (AMD EPYC).", "r²SCAN single point with band energies, 4 runs (9 atoms, 270 k-points): from 16 s (bands at 108 k-points) to 40 s (bands at 320 k-points) on 16 vCPUs (AMD EPYC), summing to 1.9 min.", "BoltzTraP2, band interpolation and Boltzmann transport, 3 runs (9 atoms, 5 bands): from 2 s (49 irreducible k-points) to 3 s (228 irreducible k-points) on 4 vCPUs (AMD EPYC), summing to 7 s.", "Together these used 34 vCPU-minutes."]}}